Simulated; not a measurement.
{"formula": "Sr2TiGeO6", "space_group": "Fm-3m", "property": "elastic stiffness", "method": {"name": "r²SCAN, from the stresses under strains of about 1% with the atoms relaxed, at 0 K", "program": "dft", "known_error": "In our tests of r²SCAN on semiconductors and insulators without moments, the bulk modulus was typically 6% from the measured one (167 crystals), and the shear modulus 4%, mostly too high (57)."}, "notes": ["The constants are the independent ones, in Voigt's notation.", "The first three moduli are a polycrystal's, as Hill's means of Reuss's and Voigt's bounds, and they give the sound speeds and the Debye temperature. The hydrostatic bulk modulus is a single crystal's, in the limit of zero pressure. The minimum conductivity is Cahill's estimate of what vibrations alone would carry in the same solid fully disordered, at high temperature, and isn't the crystal's.", "An elastically stable crystal can still have unstable vibrations.", "The remaining notes are on the crystal's structure and ground state.", "In a wide-gap oxide of Ti, V, Nb, Ta, Mo or W, the gap in r²SCAN is typically 0 to 15% below the measured edge of absorption, by our tests."], "values": {"bulk_modulus_GPa": 194, "shear_modulus_GPa": 127, "young_modulus_GPa": 312, "poisson_ratio": 0.23, "elastically_stable": true, "elastic_constants_GPa": {"C11": 339, "C12": 121, "C44": 140}, "density_g_per_cm3": 5.69, "hydrostatic_bulk_modulus_GPa": 194, "bulk_modulus_bounds_GPa": [194, 194], "shear_modulus_bounds_GPa": [126, 128], "universal_anisotropy_index": 0.08, "bulk_over_shear_modulus": 1.53, "young_moduli_along_x_y_z_GPa": [275, 275, 275], "linear_compressibilities_along_x_y_z_per_TPa": [1.72, 1.72, 1.72], "longitudinal_sound_speed_km_per_s": 7.99, "transverse_sound_speed_km_per_s": 4.72, "mean_sound_speed_km_per_s": 5.23, "debye_temperature_K": 691, "minimum_lattice_thermal_conductivity_W_per_m_K": 1.9}, "structure": {"cell": {"a": 7.705}, "sites": [["Sr", "8c", 0.25, 0.25, 0.25], ["Ti", "4a", 0, 0, 0], ["Ge", "4b", 0.5, 0.5, 0.5], ["O", "24e", 0.2539, 0, 0]], "relaxed_in": "r²SCAN", "starting_structure": "a calculated one from the Alexandria database"}, "ground_state": {"method": "r²SCAN", "program": "dft", "energy_above_hull_meV_per_atom": 9, "magnetic_order": "none"}, "run_times": {"this_property": ["r²SCAN relaxation in a fixed cell for the elastic constants, 2 runs (10 atoms, 6×6×6 k-mesh, 3 steps): 18 s each on 4 vCPUs (AMD EPYC)."]}}